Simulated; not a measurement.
{"formula": "Ga4BiAs3", "space_group": "P-43m", "property": "Raman spectrum", "method": {"name": "harmonic modes at Γ, from force constants by displacements in r²SCAN+rVV10", "program": "The DFT code, with our own scripts for the modes and their symmetries", "known_error": "In our tests on 8 metals, half of 23 measured Raman lines were met within 2.1%, but three were 13 to 15% off."}, "notes": ["Only a few kinds of bond are examined in naming a mode's motion, so it may also stretch others.", "The lines' areas aren't calculated.", "The k-points can move a metal's low modes far: in our tests a denser mesh raised one by half in one metal, and made a large imaginary one real in another.", "The vibrations are calculated without spin–orbit coupling, which can shift them with such heavy atoms."], "caution": "Some of these results are doubtful; see the notes after them.", "structure": {"cell": {"a": 5.815}, "sites": [["Ga", "4e", 0.2615, 0.2615, 0.2615], ["Bi", "1a", 0, 0, 0], ["As", "3c", 0, 0.5, 0.5]], "relaxed_in": "r²SCAN+rVV10", "starting_structure": "a calculated one from the Materials Project"}, "values": {"lines_allowed_by_symmetry": 6, "strongest_line_cm-1": null, "strongest_line_percent_of_area": null, "strongest_line_efficiency_1e-9_per_cm_per_sr": null, "total_efficiency_1e-9_per_cm_per_sr": null, "lines": [{"frequency_cm-1": 57, "symmetry": "T2", "kinetic_energy_and_motion": "Ga 42%, Bi 37%, As 21%"}, {"frequency_cm-1": 188, "symmetry": "T2", "kinetic_energy_and_motion": "As 51%, Bi 25%, Ga 23%"}, {"frequency_cm-1": 218, "symmetry": "E", "kinetic_energy_and_motion": "Ga 100%; stretches Ga–As"}, {"frequency_cm-1": 225, "symmetry": "T2", "kinetic_energy_and_motion": "As 48%, Ga 45%; stretches Ga–As and Ga–Bi"}, {"frequency_cm-1": 236, "symmetry": "A1", "kinetic_energy_and_motion": "Ga 100%; stretches Ga–Bi"}, {"frequency_cm-1": 247, "symmetry": "T2", "kinetic_energy_and_motion": "Ga 51%, As 48%; stretches Ga–As"}], "optical_modes_by_where_symmetry_allows_them": {"Raman": "A1 + E", "Raman and infrared": "4T2", "neither Raman nor infrared": "2T1"}}, "ground_state": {"method": "r²SCAN+rVV10", "program": "dft", "energy_above_hull_meV_per_atom": 57, "magnetic_order": "none"}, "notes_on_the_results": {"notes": ["In r²SCAN+rVV10 the crystal has no gap, so any laser would be in resonance.", "A separate calculation of its harmonic spectrum, by frozen waves, found no imaginary mode at its own wavevectors.", "The remaining notes are on the crystal's structure and ground state.", "The ground state's bands, in r²SCAN+rVV10, touch or overlap only slightly, and that functional can close a real gap."]}, "run_times": {"this_property": ["r²SCAN+rVV10 finite-difference Γ-point phonons with their ground state (8 atoms, 500 k-points): 97 s on 16 vCPUs (AMD EPYC)."]}}